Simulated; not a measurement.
{"formula": "Zr2Rh3In", "space_group": "P-3m1", "property": "orbital make-up of the electronic states", "method": {"name": "r²SCAN, with Löwdin's projections of the states", "program": "our DFT code", "known_error": "In our tests on 61 crystals, our DFT code and VASP agreed within 0.05 eV on a centre and 1 point on a share nine times in ten, but another choice of orbitals often changes a share by 10 to 60% of itself, and typically moves a centre by 0.1 eV, or by 0.3 for an early metal's d and 0.7 for a metal's p."}, "notes": ["Our DFT code projects the states on free atoms' orbitals, made orthogonal by Löwdin's method, and our own script averages over energy, so counts and shares are approximate.", "A shell's centre is the mean energy of the middle 80% of its filled states, over all its element's atoms, and its marks are the means around their 10% and 90% points. Its count includes its share of the bonds, so a formally empty shell has one too.", "Energies are from the Fermi level, and states are counted down to −12 eV, or −17 for Zr 4d, In 5s and In 5p. A shell may have gaps between its marks, so its centre is a mean and needn't be a level. Weight in a distant band can pull a mark far out, and the centre too.", "Densities of states are of both spins, and are converged to about 5%, except beside narrow peaks and in dips. Those at the Fermi level are averaged over about 0.1 eV, so beside a steep edge they take in its tail.", "The rest of the states lies in shells that aren't named, such as most elements' outer s, or in no orbital, as between the atoms. Most metals' empty p shells aren't projected on, so their neighbours' counts and shares take in part of that weight.", "These states are calculated without spin–orbit coupling, which would split In 5p."], "values": {"filled_shells": {"Zr 4d": {"electrons_per_atom": 2.8, "centre_eV": -3.23, "lower_mark_eV": -5.1, "upper_mark_eV": -0.9}, "Rh 4d": {"electrons_per_atom": 8.3, "centre_eV": -3.06, "lower_mark_eV": -4.5, "upper_mark_eV": -1.5}, "In 5s": {"electrons_per_atom": 1.1, "centre_eV": -6.82, "lower_mark_eV": -8.1, "upper_mark_eV": -2.2}, "In 5p": {"electrons_per_atom": 2.3, "centre_eV": -3.53, "lower_mark_eV": -5.3, "upper_mark_eV": -0.7}}, "states_at_the_fermi_level_per_eV_per_atom": 0.86, "mean_states_per_eV_per_atom_in_ranges_from_the_fermi_level": {"−1.5 to 0 eV": 0.43, "−0.3 to 0 eV": 0.79, "0 to 0.3 eV": 0.84, "0 to 1.5 eV": 0.79}, "shares_at_the_fermi_level_percent": {"Rh 4d": 53, "Zr 4d": 24, "In 5p": 9, "In 5s": 1, "the rest": 13}, "states_at_the_fermi_level_per_eV_per_atom_of_its_element": {"Zr 4d": 0.63, "Rh 4d": 0.9, "In 5s": 0.043, "In 5p": 0.49}}, "structure": {"cell": {"a": 4.603, "c": 11.302}, "sites": [["Zr", "1a", 0, 0, 0], ["Zr", "1b", 0, 0, 0.5], ["Zr", "2d", "1/3", "2/3", 0.1771], ["Rh", "2c", 0, 0, 0.2421], ["Rh", "2d", "1/3", "2/3", 0.4213], ["Rh", "2d", "1/3", "2/3", 0.9258], ["In", "2d", "1/3", "2/3", 0.6669]], "relaxed_in": "r²SCAN", "starting_structure": "a calculated one from the Alexandria database"}, "ground_state": {"method": "r²SCAN", "program": "our DFT code", "energy_above_hull_meV_per_atom": 44, "magnetic_order": "none"}, "notes_on_the_results": {"notes": ["Within 1.5 eV of the Fermi level the density of states, per eV and atom and averaged over about 0.1 eV, is highest (0.94) at +0.55 eV. It stays above half of that from −0.33 to +1.33 eV. Within 1.5 eV of the Fermi level it is lowest (0.16) at −0.75 eV."]}, "run_times": {"this_property": ["Our DFT code, r²SCAN single point with density of states (12 atoms, 324 k-points, 1,734-point k-mesh for the density of states): 20 s on 16 vCPUs (AMD EPYC)."]}}